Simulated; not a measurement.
{"material": "amorphous ZrO₂", "defect": "Hf in place of Zr", "method": "These results are calculated by density functional theory, in the hybrid HSE06 unless a key names another functional. The film is modelled by 6 periodic cells, with no surface, which were chosen from 12 for a low energy and a wide gap. First the learned potential PET-MAD-S 1.6 quenched them from the melt at about 70 K/ps, with springs to keep hot anions from pairing. r²SCAN then aged each by keeping whichever of over 100 local disturbances lowered it, and r²SCAN+rVV10 relaxed it to zero stress. Plain r²SCAN then relaxed its atoms once more. Each site is a random Zr atom of a cell. The film only relaxes about the defect, and isn't melted or annealed with it, so an impurity that was there during growth may be bonded otherwise. Our plane-wave PAW DFT code relaxed each charge at fixed volume and spin, first in r²SCAN (500 eV) from distorted starts and from the neighbouring charges' structures, and then in HSE06 (450 eV) from the best of those, at Γ. Spin–orbit coupling and zero-point motion are left out. Charged cells have Kumagai and Oba's correction, and vertical levels that of Gake et al., both in our own code, with the film's dielectric constants from perturbation theory in r²SCAN, at Γ in one to three of its cells.", "known_error": "In our tests, mostly on vacancies, H and main-group guests in oxides and nitrides, a site's thermodynamic level in HSE06 moved by 0.05 eV in VASP at the same structures (root mean square), by 0.2 in a cell four times as large, and by 0.2 with 60% more starts, which moved a mean of six sites by 0.1. Most hardly moved, and a few by 1 eV or more. Those starts moved HSE06's vertical levels by 0.4 eV, and formation energies in both HSE06 and r²SCAN by 0.2, apart from two sites in Si₃N₄. Where we compared them, HSE06's gaps of such cells lay from about 1.5 eV under measured ones (SiO₂ and AlN) to about 1 over (Nb₂O₅), so whether a level near an edge is in a real film's gap isn't settled.", "check_against_measurements": "In HSE06, eleven vertical levels in amorphous oxides were 0.9 eV from measured absorption, photoemission and detrapping energies (root mean square), which misses our bar of 0.6, though an absorption also has the attraction that these leave out. The error in a change was 1.2 eV, against 2.1 for predicting none. HSE06's thermodynamic levels in two silicate glasses failed against redox potentials in melts: under 80% of pairs were in order, and changes were worse than predicting none. A melt compensates each charge and these cells don't, and the errors follow the defect's charge, by about 1 eV for each unit.", "definitions": "A level is the Fermi level at which two relaxed charges are equal in energy, whatever barrier lies between them. A vertical level keeps the atoms of its first charge, and has no attraction between electron and hole. Each method's edges are its own highest filled and lowest empty levels of the same cell with nothing added. They can be tail states, and they and the film's own traps can lie on the miscoordinated atoms that a fast quench leaves. U is the level at which a charge gains an electron less that at which it loses one. It is given only at sites where every carrier is on or beside the defect, and the spin on the Hf changes in both steps with no bond between anions made or broken, so its mean needn't be the difference of the mean levels. A carrier counts as spread if under about half of it lies in a sphere of 15 atoms' volume. So small a cell can't hold a shallow, hydrogen-like state. A state with no unpaired electron is spin-restricted. Each method has its own state of each charge, which is the lowest that it found, except that one with a spread carrier has to be 0.7 eV lower to count, and one with a carrier trapped elsewhere 0.5 eV. Charges that weren't tried can be lower, as the film itself can trap further carriers. A bond is any contact within 0.45 Å of the covalent radii's sum that no third atom bridges at over 80°. Formation energies have the Fermi level at the method's own valence edge, and exchange atoms with hcp Hf and ω-Zr. They leave out what the glass itself gained, where undoing the defect shows a gain. If the Hf held all the change, its formal valence would be the charge plus 4. An atom's spin or share is that in its Voronoi cell.", "charges_tried": ["+1", "0", "−1"], "site": "1 of 6", "place_angstrom": [10.51, 8.19, 8.39], "bonds_of_the_Zr_that_was_there_in_r2scan": "O at 2.01, O at 2.02, O at 2.07, O at 2.07, O at 2.10, O at 2.21 Å", "the_host_cells_atoms_by_number_of_bonds_in_r2scan": {"O": {"2": 1, "3": 48, "4": 23}, "Zr": {"5": 1, "6": 12, "7": 23}}, "structure_before_relaxing_made_from_the_r2scan_host": {"lattice_angstrom": [[10.781, -0.243, 0.271], [-0.239, 11.402, 0.036], [0.272, 0.034, 10.858]], "positions_angstrom": {"O1": [11.08, 0.84, 10.55], "O2": [0.97, 1.37, 7.25], "O3": [10.12, 6.13, 8.56], "O4": [5.57, 4.63, 1.1], "O5": [1.54, 9.35, 1.35], "O6": [9.0, 8.12, 9.72], "O7": [5.75, 11.24, 7.45], "O8": [2.54, 5.81, 5.42], "O9": [9.94, 6.13, 0.72], "O10": [10.01, 3.56, 1.99], "O11": [0.52, 10.02, 9.43], "O12": [8.1, 4.27, 5.64], "O13": [11.04, 8.69, 3.85], "O14": [5.45, 4.95, 3.89], "O15": [10.36, 9.97, 7.36], "O16": [4.99, 7.62, 0.93], "O17": [-0.52, 7.84, 6.15], "O18": [5.62, 1.86, 1.36], "O19": [8.41, 4.07, 10.84], "O20": [6.07, 11.73, 3.92], "O21": [2.15, 5.17, 8.2], "O22": [10.06, 2.67, 4.63], "O23": [7.68, 6.67, 6.72], "O24": [0.89, 3.88, 10.21], "O25": [4.41, 1.62, 6.08], "O26": [2.54, 5.73, 0.32], "O27": [3.29, 10.88, 4.7], "O28": [9.12, -0.2, 4.6], "O29": [1.23, 0.35, 2.14], "O30": [2.76, -0.11, 10.47], "O31": [3.28, 3.02, 0.6], "O32": [5.83, 7.79, 3.59], "O33": [5.27, 1.02, 9.83], "O34": [-0.43, 5.56, 4.37], "O35": [0.93, 6.89, 2.11], "O36": [8.14, 5.87, 2.97], "O37": [4.39, 6.22, 8.71], "O38": [1.71, 8.08, 8.19], "O39": [9.53, 9.22, 1.45], "O40": [6.79, 6.54, 9.44], "O41": [3.18, 8.34, 5.77], "O42": [7.19, 1.91, 5.92], "O43": [7.02, 2.24, 8.62], "O44": [8.09, 4.61, 8.17], "O45": [1.83, 4.36, 2.76], "O46": [7.95, 9.43, 6.35], "O47": [5.34, 3.95, 9.29], "O48": [3.11, 2.7, 8.68], "O49": [8.62, 0.52, 7.54], "O50": [9.14, 12.41, 2.06], "O51": [3.34, 8.42, 10.37], "O52": [5.46, 3.86, 6.73], "O53": [7.6, 7.27, 0.99], "O54": [1.35, 13.51, 4.16], "O55": [4.26, 8.84, 8.1], "O56": [7.71, 1.47, 0.09], "O57": [8.6, 8.17, 4.15], "O58": [2.2, 3.26, 6.22], "O59": [4.01, -0.4, 2.04], "O60": [6.9, -1.09, 1.78], "O61": [2.76, 11.06, 7.49], "O62": [4.19, 2.66, 3.62], "O63": [8.66, 10.75, 9.94], "O64": [9.89, 2.33, 8.91], "O65": [3.8, 6.16, 2.57], "O66": [6.35, 9.64, 9.93], "O67": [5.17, 6.74, 6.21], "O68": [7.3, 2.79, 3.3], "O69": [0.91, -0.24, 4.74], "O70": [3.38, 8.62, 3.16], "O71": [10.54, 3.9, 6.92], "O72": [5.75, 9.67, 5.21], "Zr73": [6.19, 6.28, 2.16], "Zr74": [4.95, 2.17, 7.93], "Zr75": [7.76, 9.18, 0.33], "Zr76": [7.16, 0.15, 9.12], "Zr77": [3.02, 6.83, 7.28], "Zr78": [8.75, 6.02, 10.06], "Zr79": [9.77, 7.43, 2.54], "Zr80": [0.27, 10.77, 0.55], "Zr81": [10.62, 0.96, 3.77], "Zr82": [2.57, 9.82, 9.11], "Zr83": [2.13, -1.22, 3.24], "Zr84": [5.73, 3.05, 4.8], "Zr85": [5.13, 9.99, 3.16], "Zr86": [10.4, 0.12, 8.64], "Zr87": [6.22, 5.5, 7.68], "Zr88": [3.86, 4.08, 2.33], "Zr89": [1.07, 3.33, 8.03], "Zr90": [9.64, 2.4, 0.26], "Zr91": [5.27, 7.92, 9.79], "Zr92": [7.38, -0.11, 5.74], "Zr93": [3.96, 6.89, 4.46], "Zr94": [7.01, 7.96, 5.35], "Zr95": [8.51, 2.8, 7.26], "Zr96": [2.76, 7.63, 1.37], "Zr97": [3.4, 4.5, 9.7], "Zr98": [1.14, 4.1, 4.72], "Zr99": [0.68, 5.1, 1.08], "Zr100": [4.07, 1.07, 11.47], "Zr101": [4.12, 10.05, 6.43], "Zr102": [8.82, 4.11, 3.72], "Zr103": [6.63, 3.13, 10.69], "Zr104": [2.4, 1.22, 5.74], "Zr105": [7.3, 1.0, 2.21], "Zr106": [9.49, 5.68, 6.56], "Zr107": [9.9, 9.42, 5.4], "Hf108": [10.51, 8.19, 8.39]}}, "gap_in_hse06_ev": 5.28, "gap_in_r2scan_ev": 4.11, "levels": [{"charges": "+1/0", "above_valence_edge_in_hse06_ev": 0.9, "below_conduction_edge_in_hse06_ev": 4.38, "above_valence_edge_in_r2scan_ev": 0.27, "notes_on_hse06": ["Here a carrier lies mainly on the film's atoms beyond the defect's first neighbours at charge +1, in a trap that the film has anyway or that the defect made."]}, {"charges": "0/−1", "above_valence_edge_in_hse06_ev": 4.74, "below_conduction_edge_in_hse06_ev": 0.54, "above_valence_edge_in_r2scan_ev": 3.89, "notes_on_hse06": ["Here a carrier lies mainly on the film's atoms beyond the defect's first neighbours at charge −1, in a trap that the film has anyway or that the defect made."]}], "states_in_hse06": [{"charge": "+1", "unpaired_electrons": 1, "carriers": "some trapped elsewhere in the film", "lowest_of_the_charges_tried_at_fermi_levels": "below 0.90 eV", "formation_energy_in_r2scan_ev": -0.49, "correction_included_in_hse06_ev": 0.16, "bonds_of_the_added_Hf": "O at 2.00, O at 2.00, O at 2.04, O at 2.06, O at 2.09, O at 2.22 Å", "atoms_with_most_spin": [{"atom": "O5", "spin": 0.8, "from_the_added_atom_angstrom": 4.7, "bonds": "Zr at 2.22, Zr at 2.25, Zr at 2.26 Å"}], "other_minima": [{"uncorrected_energy_over_this_in_hse06_ev": 0.11, "unpaired_electrons": 1}, {"uncorrected_energy_over_this_in_hse06_ev": 0.75, "unpaired_electrons": 1, "carriers": "on or beside the defect"}], "unpaired_electrons_tried_in_either_method": [1], "starts": {"HSE06": 3, "r²SCAN": 8}, "largest_force_ev_per_angstrom": 0.027, "relaxed_positions_of_atoms_that_moved_over_0.15_angstrom": {"O13": [11.06, 8.77, 3.71], "O30": [2.68, -0.2, 10.61], "Zr80": [0.14, 10.93, 0.54]}}, {"charge": "0", "unpaired_electrons": 0, "lowest_of_the_charges_tried_at_fermi_levels": "above 0.90 eV and below 4.74 eV", "formation_energy_in_r2scan_ev": -0.23, "bonds_of_the_added_Hf": "O at 2.01, O at 2.01, O at 2.05, O at 2.05, O at 2.08, O at 2.20 Å", "unpaired_electrons_tried_in_either_method": [0], "starts": {"HSE06": 1, "r²SCAN": 8}, "largest_force_ev_per_angstrom": 0.027}, {"charge": "−1", "unpaired_electrons": 1, "carriers": "some trapped elsewhere in the film", "lowest_of_the_charges_tried_at_fermi_levels": "above 4.74 eV", "formation_energy_in_r2scan_ev": 3.67, "correction_included_in_hse06_ev": -0.02, "bonds_of_the_added_Hf": "O at 2.00, O at 2.01, O at 2.04, O at 2.05, O at 2.08, O at 2.20 Å", "atoms_with_most_spin": [{"atom": "Zr79", "spin": 0.36, "from_the_added_atom_angstrom": 5.2, "bonds": "O at 2.05, O at 2.14, O at 2.24, O at 2.29, O at 2.29, O at 2.31, O at 2.77 Å"}, {"atom": "Zr99", "spin": 0.19, "from_the_added_atom_angstrom": 5.2, "bonds": "O at 2.06, O at 2.06, O at 2.06, O at 2.13, O at 2.21, O at 2.21 Å"}], "other_minima": [{"uncorrected_energy_over_this_in_hse06_ev": 0.11, "unpaired_electrons": 1}], "unpaired_electrons_tried_in_either_method": [1], "starts": {"HSE06": 2, "r²SCAN": 8}, "largest_force_ev_per_angstrom": 0.018, "relaxed_positions_of_atoms_that_moved_over_0.15_angstrom": {"O53": [7.48, 7.23, 0.87], "Zr79": [9.88, 7.27, 2.69]}}]}